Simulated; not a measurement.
{"formula": "TiSb", "space_group": "P6_3/mmc", "property": "phonon spectrum", "method": {"name": "harmonic phonons by finite displacements in r²SCAN", "program": "The DFT code for the forces and phonopy 4.13 for the dynamical matrices, with our own scripts for the force constants, their interpolation and the sums", "known_error": "In our tests on crystals that r²SCAN makes magnetic metals, the highest optical frequency at Γ, without any longitudinal shift, was typically 4% from the measured one and at worst 19% (12 crystals), but it gave a stable ferromagnet (hcp Co) a large imaginary mode in two programs. Those tests had phonopy's usual interpolation, and not this one, which hasn't been tested against measurement. It's least sure for the softest sound waves, which it can make too stiff or too soft, and so for the displacements, above all in layers, chains or molecules."}, "notes": ["Those differ slightly, which adds to the error of any difference between the runs, and can by itself fail a check.", "The force constants are from frozen waves at 6 distinct wavevectors, on a superlattice that is at least 8 Å across. One further wave was calculated apart, and the interpolation doesn't use it.", "Its magnetic state has less symmetry than its space group, as has any distortion that comes with it, which can split modes, and where it makes two kinds of one named point, the softer is listed.", "The electrons are smeared by 0.15 eV, which weakens any anomaly that comes from the Fermi surface.", "On a superlattice under 10 Å across the displacements may be off by 5% or more, since it has few of the long waves on which they rest.", "The sums over the modes are given whether or not the crystal survives to each temperature, and leave out anharmonicity, thermal expansion, the electrons' part and the spins' part.", "The k-points can move a metal's low modes far: in our tests a denser mesh raised one by half in one metal, and made a large imaginary one real in another.", "The spectrum is that of this magnetic state, and weak moments that the real metal lacks could hide an instability.", "An instability that the Fermi surface causes between the calculated wavevectors could be missed, as could a weak one to a uniform strain.", "The Debye temperature is that of a Debye spectrum with the same mean frequency, and can lie far from the usual one, which rests on the sound waves.", "The values leave out spin–orbit coupling."], "caution": "The crystal's structure or ground state is in some doubt; see the notes after the results.", "values": {"has_imaginary_modes": false, "highest_frequency_cm-1": 247, "optical_frequencies_at_gamma_cm-1": [140, 141, 156, 216, 225, 233, 234, 240, 243], "frequencies_at_zone_boundary_cm-1": {"M": [50, 77, 101, 123, 136, 138, 194, 201, 219, 233, 236, 238], "L": [90, 90, 105, 105, 120, 120, 213, 213, 229, 229, 234, 234], "A": [97, 97, 97, 97, 109, 109, 236, 236, 237, 237, 246, 246]}, "dispersion_cm-1": {"(ζ, 0, 0)": {"ζ = 0": [0, 0, 0, 140, 141, 156, 216, 225, 233, 234, 240, 243], "ζ = 1/8*": [28, 41, 46, 136, 140, 145, 220, 224, 231, 234, 235, 241], "ζ = 1/4*": [52, 76, 84, 120, 126, 140, 217, 221, 225, 227, 236, 239], "ζ = 3/8*": [70, 72, 98, 120, 125, 139, 203, 207, 220, 232, 237, 238], "ζ = 1/2": [50, 77, 101, 123, 136, 138, 194, 201, 219, 233, 236, 238]}, "(ζ, ζ, 0)": {"ζ = 0": [0, 0, 0, 140, 141, 156, 216, 225, 233, 234, 240, 243], "ζ = 1/6*": [58, 95, 96, 109, 121, 142, 211, 220, 229, 229, 234, 236], "ζ = 1/4*": [81, 84, 109, 111, 116, 142, 205, 209, 226, 227, 232, 234], "ζ = 1/3*": [95, 95, 104, 104, 104, 141, 208, 216, 216, 226, 228, 235], "ζ = 1/2": [50, 77, 101, 123, 136, 138, 194, 201, 219, 233, 236, 238]}, "(0, 0, ζ)": {"ζ = 0": [0, 0, 0, 140, 141, 156, 216, 225, 233, 234, 240, 243], "ζ = 1/8*": [27, 27, 33, 137, 138, 151, 221, 228, 233, 234, 240, 242], "ζ = 1/4*": [52, 53, 64, 129, 129, 140, 232, 234, 235, 235, 239, 241], "ζ = 3/8*": [76, 76, 89, 115, 115, 126, 235, 235, 238, 239, 242, 243], "ζ = 1/2": [97, 97, 97, 97, 109, 109, 236, 236, 237, 237, 246, 246]}}, "density_of_states": {"bin_width_cm-1": 20, "percent_of_modes": [0, 0, 2, 10, 8, 11, 15, 4, 0, 1, 13, 32, 4]}, "mean_frequency_cm-1": 165, "mean_frequency_by_element_cm-1": {"Ti": 200, "Sb": 129}, "debye_temperature_of_the_mean_frequency_K": 316, "widest_gap_cm-1": 38, "branch_groups": [{"branches": 6, "range_cm-1": [0, 156], "kinetic_energy_percent": {"Sb": 82, "Ti": 18}}, {"branches": 6, "range_cm-1": [194, 247], "kinetic_energy_percent": {"Ti": 82, "Sb": 18}}], "zero_point_energy_meV_per_atom": 30.7, "vibrational_free_energy_meV_per_atom": {"50 K": 30, "100 K": 26, "200 K": 7, "298 K": -23, "600 K": -158, "1000 K": -396}, "vibrational_entropy_J_per_K_mol_atoms": {"50 K": 3.4, "100 K": 11.3, "200 K": 24.7, "298 K": 33.8, "600 K": 50.7, "1000 K": 63.3}, "isochoric_heat_capacity_J_per_K_mol_atoms": {"50 K": 7.1, "100 K": 15.8, "200 K": 21.9, "298 K": 23.5, "600 K": 24.6, "1000 K": 24.8}, "isochoric_specific_heat_at_298_K_J_per_g_K": 0.277, "mean_on_site_force_constant_N_per_m": {"Ti": 122, "Sb": 140}, "rms_displacement_along_one_axis_at_298_K_Å": {"Ti": 0.085, "Sb": 0.079}, "rms_displacement_along_one_axis_at_0_K_Å": {"Ti": 0.045, "Sb": 0.036}, "rms_displacement_by_axis_at_298_K_Å": {"Ti": {"c": 0.074, "perpendicular to c": 0.09}, "Sb": {"c": 0.081, "perpendicular to c": 0.078}}}, "structure": {"cell": {"a": 4.048, "c": 6.216}, "sites": [["Ti", "2a", 0, 0, 0], ["Sb", "2c", "1/3", "2/3", 0.25]], "relaxed_in": "r²SCAN", "starting_structure": "a measured one from the Crystallography Open Database"}, "ground_state": {"method": "r²SCAN", "program": "dft", "energy_above_hull_meV_per_atom": 0, "magnetic_order": "antiferromagnetic", "kind_of_order_is_decided_in_this_method": false}, "notes_on_the_results": {"notes": ["For the interpolation, each force constant is shared among its pair's periodic images, with weights that fall as the seventh power of their distance, and the shares are then adjusted to meet Born and Huang's conditions of rotational invariance and zero stress. That leaves the modes at the superlattice's own wavevectors as they were calculated.", "Calculated apart, the lowest mode is 27 cm⁻¹ at q = (1/8, 0, 0), where the interpolation gives 26. Wavevectors q are in the reciprocal axes of the conventional cell.", "The zone's boundary is listed only where a wave doubles the cell. The softest mode there has 68% of its kinetic energy on Sb and 32% on Ti.", "The forces are those of its calculated antiferromagnetic order at 0 K.", "The dispersion's lines are in the reciprocal axes of the conventional cell, and run from Γ up to the wave that doubles the primitive cell. A point with * is interpolated, which is least sure for the lowest branches, and can make a real mode imaginary, or an imaginary one real. On a superlattice under 10 Å across, a low mode with * can be off by half or more, as one was in our test of HfVGe. The moments make some equivalent directions unlike. Each line is only one of those, and its indices don't say which.", "The remaining notes are on the crystal's structure and ground state.", "Only estimates put some other structures of this formula higher, so one may still be lower. They rest partly on a stored DFT result in the DFT code's r²SCAN+rVV10, shifted by a fit to the scale of the DFT code's r²SCAN, and partly on structures that a learned potential relaxed, and DFT didn't.", "The magnetic order is undecided, since the lowest states are too close to rank with confidence. DFT often gives a metal weak moments that the real one lacks, so this one's may not be real."]}, "run_times": {"this_property": ["r²SCAN single point, 2 runs (8 atoms, spin-polarised): 47 s (768 k-points) and 77 s (896 k-points) on 4 vCPUs (Intel Xeon 6975P-C).", "r²SCAN single point, 12 runs (spin-polarised): from 49 s (8 atoms, 768 k-points) to 5.8 min (16 atoms, 384 k-points) on 16 vCPUs, summing to 30 min.", "r²SCAN single point, 4 runs (spin-polarised): from 11 s (16 atoms, 384 k-points) to 19 s (32 atoms, 224 k-points) on one H100 GPU, summing to 55 s.", "r²SCAN single point, 6 runs (8 atoms, 768 k-points, spin-polarised): 9.3 to 46 min each on 4 vCPUs, summing to 3.0 h.", "r²SCAN single point (32 atoms, 224 k-points, spin-polarised): 1.8 h on 16 vCPUs (AMD EPYC).", "phonopy, phonon spectrum and thermal properties from given force constants (4 atoms): 2 s on 4 vCPUs (Intel Xeon).", "phonopy, phonon spectrum and thermal properties from given force constants (4 atoms): 1 s on 1 vCPU (Intel Xeon).", "phonopy, phonon density of states from given force constants (4 atoms): 1 s on 1 vCPU (Intel Xeon).", "phonopy, phonon dispersion from given force constants (4 atoms): 1 s on 1 vCPU (Intel Xeon).", "Together these used 48 vCPU-hours and 55 s of an H100."]}}